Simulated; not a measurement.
{"formula": "La3AmO7", "space_group": "Cmcm", "property": "relaxed structure and formation energy", "method": {"name": "r²SCAN", "program": "dft", "known_error": "On compounds of Pa to Cm in our tests, with or without rVV10, it missed over 50 measured formation enthalpies by 0.07 to 0.08 eV per atom and 147 volumes by 2.2% on average."}, "notes": ["DFT took every step of the relaxation. No distortion of lower symmetry was looked for, except any that an order of spins or orbitals brings, so the crystal may be unstable against one.", "The values with spin–orbit coupling rest on a further run, with no atom moved and the spins started along c. All the others leave it out. With Pa to Cm we haven't tested the coupling's effect on the formation energy against measurement, and it can differ much between functionals and between programs.", "The hull is built from a list of measured and predicted phases of these elements, in the same method. Most of those were relaxed by a learned potential and then loosely by DFT, which in a few left the potential's cell as it was.", "In our tests the cohesive energies of Th to Cm missed by up to 1 eV per atom.", "The density takes Am's mass number as 243.", "A label such as La1 counts that element's sites, in the structure's order.", "Our list of phases has no other structure of this formula, so none was compared.", "Nearly all the compounds of Am from which the hull is built are copies of like elements' compounds, so a missing competing phase is likelier than usual.", "A partly filled 5f shell has several states in r²SCAN, and a calculation can end in one that is up to 0.1 eV per atom above the lowest, with another gap and another ranking of the magnetic orders. In our tests against measurement, r²SCAN bound trivalent americium too weakly, by about 0.8 eV for each Am atom, and tetravalent by 0.4. So it can make americium divalent where it really isn't.", "The moments on americium are the spins alone, without the orbital moment, which opposes the spin and is usually as large or larger. The real moments on americium, and their order, may be quite different, or they may vanish.", "Americium has no stable isotope, so this crystal is radioactive.", "With spin–orbit coupling a gap in r²SCAN is usually too narrow, so it needn't be nearer the real one than the gap without.", "r²SCAN can choose the wrong magnetic order, or give one to a crystal that really has none."], "structure": {"cell": {"a": 7.851, "b": 11.228, "c": 8.015}, "sites": [["La", "4a", 0, 0, 0], ["La", "8g", 0.2344, 0.265, 0.25], ["Am", "4b", 0, 0.5, 0], ["O", "4c", 0, 0.1343, 0.25], ["O", "4c", 0, 0.4224, 0.25], ["O", "4c", 0, 0.871, 0.25], ["O", "16h", 0.2014, 0.3774, 0.5267]], "relaxed_in": "r²SCAN", "before_relaxation": {"source": "a guess, made by putting other elements into another crystal's structure, with its cell estimated from like compounds, by learned potentials and a fit to DFT's volumes", "space_group": "Cmcm", "cell": {"a": 7.857, "b": 11.221, "c": 8.022}, "sites": [["La", "4a", 0, 0, 0], ["La", "8g", 0.2338, 0.2647, 0.25], ["Am", "4b", 0, 0.5, 0], ["O", "4c", 0, 0.1331, 0.25], ["O", "4c", 0, 0.4218, 0.25], ["O", "4c", 0, 0.8697, 0.25], ["O", "16h", 0.202, 0.3775, 0.5256]]}}, "values": {"formation_energy_eV_per_atom": -3.441, "energy_above_hull_meV_per_atom": 0, "cohesive_energy_eV_per_atom": 6.53, "band_gap_eV": 0.9, "gap_is_direct": true, "least_direct_gap_eV": 0.9, "density_g_per_cm3": 7.26, "volume_Å3_per_atom": 16.06, "magnetic_order": "ferromagnetic", "kind_of_order_is_decided_in_this_method": true, "net_moment_μB_per_formula_unit": 4.0, "formation_energy_with_spin_orbit_eV_per_atom": -3.494, "band_gap_with_spin_orbit_eV": 0.73, "dimensions_of_bonding": 3, "is_polar": false, "nearest_neighbours_Å": {"Am–O": 2.11, "La–O": 2.35}, "neighbours": {"La1": "8 O (2 at 2.47, 2 at 2.51 and 4 at 2.73 Å) [LaO₈ cube]", "La2": "7 O at 2.35 to 2.56 Å", "Am": "6 O (4 at 2.11 and 2 at 2.18 Å) [AmO₆ octahedron, angles 80 to 100°]", "O1 and O3": "4 La at 2.35 to 2.51 Å", "O2": "2 Am at 2.18 Å (133° apart) and 2 La at 2.55 Å", "O4": "1 Am at 2.11 Å and 3 La (1 at 2.45, 1 at 2.56 and 1 at 2.73 Å)"}, "shortest_distances_of_other_pairs_Å": {"La–La": 3.68, "La–Am": 3.79}, "lowest_mixture_of_other_formulas": [{"formula": "La6AmO12", "space_group": "R-3", "share_of_atoms": 0.864, "formation_energy_eV_per_atom": -3.459, "structure_is_by_analogy": true}, {"formula": "AmO2", "space_group": "Fm-3m", "share_of_atoms": 0.136, "formation_energy_eV_per_atom": -3.092}], "energy_above_that_mixture_meV_per_atom": -32}, "notes_on_the_results": {"notes": ["Through its 8 O, La1 shares edges with 10 La and 2 Am. Through its 7 O, La2 shares edges with 7 La and 2 Am, and corners with 1 La and 2 Am. Through its 6 O, Am shares edges with 6 La, and corners with 4 La and 2 Am (Am–O–Am 133°).", "The formation energy is relative to double hcp La, distorted double hcp Am (antiferromagnetic in r²SCAN, unlike the real metal) and O₂ molecules.", "The relaxed crystal is itself among the listed phases, one built by analogy with a form of La₃PuO₇.", "The band gap is direct, at Γ. Both edges of the gap belong to the majority spin. r²SCAN puts the filled 5f levels of americium too high and the empty ones too low, so the real gap may be much wider than r²SCAN's, as it was by 1.5 to 2 eV in our tests of three dioxides."]}, "run_times": {"relaxation_and_ground_state": ["r²SCAN single point, 4 runs (22 atoms, spin-polarised): from 37 s (45 k-points, light settings) to 1.8 min (48 k-points, light settings) on 4 vCPUs, summing to 4.0 min.", "r²SCAN single point, 12 runs (spin-polarised): from 11 s (22 atoms, 64 k-points, light settings) to 2.2 min (44 atoms, 90 k-points) on 16 vCPUs, summing to 8.9 min.", "r²SCAN relaxation (22 atoms, 60 k-points, spin-polarised, 6 steps): 2.4 min on 16 vCPUs (Intel Xeon).", "r²SCAN single point with band energies, 3 runs (22 atoms, spin-polarised): from 27 s (45 k-points, bands at 13 k-points) to 1.9 min (180 k-points, bands at 91 k-points) on 16 vCPUs (Intel Xeon), summing to 3.4 min.", "r²SCAN+SOC single point with band energies, 2 runs (22 atoms, 45 k-points): 5.7 min (bands at 13 k-points) and 20 min (with a search for the band edges over many further k-points) on 16 vCPUs (Intel Xeon).", "Together these used 11 vCPU-hours."]}}